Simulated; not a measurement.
{"formula": "Cs3Tm2YS6", "space_group": "C2/m", "property": "effective masses", "method": {"name": "r²SCAN+rVV10 without spin–orbit coupling or phonons, as the bare bands' conductivity masses, averaged over each edge's carriers at 300 K", "program": "Our DFT code and BoltzTraP2 26.3.1", "known_error": "We have no test with 4f electrons in the core, and in our tests against HSE06 with spin–orbit coupling, r²SCAN's mean masses were 8% off for the electrons of 12 semiconductors and 13% off for the holes of nine, which were mostly too light."}, "notes": ["A carrier's mass is the harmonic mean over directions.", "The distance to the next band is the least at one k-point, among the states within 0.1 eV of the edge.", "Real 4f levels, which are left out, can lie within the gap, and then take the place of a band edge.", "Spin–orbit coupling splits a degenerate valence top, and can make the holes' density-of-states mass lighter.", "Coordinates of k are in the reciprocal axes of the conventional cell.", "The remaining notes are on the crystal's structure and ground state.", "Tm is calculated as trivalent, with its 4f electrons held in the core, so their moment and levels are left out. Its PAW file is pslibrary's, regenerated with an added f projector that was set by agreement with VASP.", "Tm's empty 4f level may really lie below the conduction band, and narrow the gap.", "The gap in r²SCAN+rVV10 is usually too narrow, unless a real 4f level lies inside it."], "caution": "Some of these results are doubtful; see the notes after them.", "values": {"electron_mass_mₑ": 0.47, "electron_masses_by_direction_mₑ": {"along a": 0.43, "along b": 0.43, "normal to the ab plane": 0.55}, "electron_density_of_states_mass_mₑ": 1.1, "effective_density_of_conduction_states_at_300_K_per_cm3": 3.1e+19, "conduction_bottom_at": "zone-boundary point k = (0.5, 0.5, −0.5)", "distance_to_the_next_conduction_band_eV": 0.6, "hole_mass_mₑ": 0.98, "hole_masses_by_direction_mₑ": {"along b": 0.7, "along a": 0.7, "normal to the ab plane": 5.0}, "hole_density_of_states_mass_mₑ": 1.9, "effective_density_of_valence_states_at_300_K_per_cm3": 6.6e+19, "valence_top_at": "Γ", "distance_to_the_next_valence_band_eV": 0.0}, "structure": {"cell": {"a": 6.959, "b": 12.053, "c": 8.337, "beta": 106.16}, "sites": [["Cs", "2a", 0, 0, 0], ["Cs", "4g", 0, 0.334, 0], ["Tm", "4h", 0, 0.1667, 0.5], ["Y", "2d", 0, 0.5, 0.5], ["S", "4i", 0.2231, 0, 0.6812], ["S", "8j", 0.2292, 0.3313, 0.6815]], "relaxed_in": "r²SCAN+rVV10", "starting_structure": "a calculated one from the Alexandria database"}, "ground_state": {"method": "r²SCAN+rVV10", "program": "our DFT code", "energy_above_hull_meV_per_atom": 3, "magnetic_order_without_4f_moments": "none"}, "notes_on_the_results": {"notes": ["Two bands meet at the valence top, to within 5 meV.", "HSE06 puts the conduction bottom at zone-boundary point k = (0, 1, 0), so the electrons' masses may differ from these."]}, "run_times": {"this_property": ["Our DFT code, r²SCAN+rVV10 single point with band energies, 6 runs (12 atoms, 30 k-points): from 11 s (bands at 47 k-points) to 47 s (bands at 320 k-points) on 16 vCPUs (Intel Xeon), summing to 2.8 min.", "BoltzTraP2, band interpolation and Boltzmann transport (12 atoms, 6 bands, 611 irreducible k-points): 42 s on 4 vCPUs (AMD EPYC).", "Together these used 47 vCPU-minutes."]}}